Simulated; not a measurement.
{"formula": "Na6InF12", "space_group": "R-3", "property": "refractive index and optical absorption", "method": {"name": "r²SCAN by independent particles, moved to HSE06's gap, without excitons, local fields, phonons or spin–orbit coupling", "program": "dft", "known_error": "We have no test on magnets, and in our tests on 54 other crystals with direct gaps over 1.2 eV, it missed the refractive index measured below the gap by 3% on average."}, "notes": ["Spin–orbit coupling, which is left out, may change the gap and this spectrum.", "The onsets share the error of HSE06's gap. We have no test on such magnets, and in our tests on 44 magnetic insulators of 3d metals HSE06 missed the measured gap by 0.7 eV on average.", "Coordinates of k are in the reciprocal axes of the conventional cell.", "The remaining notes are on the crystal's structure and ground state.", "Where the moments lie on non-metals, the gap in r²SCAN can be far narrower than a hybrid functional's.", "r²SCAN can choose the wrong magnetic order, or give one to a crystal that really has none."], "caution": "Some of these results are doubtful; see the notes after them.", "values": {"refractive_index_at_long_wavelengths": 1.44, "electronic_permittivity": 2.07, "refractive_index_at_589_nm": 1.47, "refractive_index_at_589_nm_by_polarisation": {"across c": 1.48, "along c": 1.45}, "birefringence_at_long_wavelengths": 0.033, "birefringence_at_589_nm": 0.035, "abbe_number": 16, "onset_of_direct_absorption_at_1_per_μm_eV": 3.68, "onset_above_band_gap_eV": 0.57, "onset_of_direct_absorption_at_10_per_μm_eV": 4.04, "direct_absorption_at_589_nm_per_μm": 0, "efficiency_of_an_ideal_solar_cell_0.5_μm_thick_by_direct_absorption_percent": 1.1}, "structure": {"cell": {"a": 9.989, "c": 9.146}, "sites": [["Na", "18f", 0.0572, 0.4725, 0.3221], ["In", "3a", 0, 0, 0], ["F", "18f", 0.0411, 0.1972, 0.8871], ["F", "18f", 0.081, 0.2477, 0.3891]], "relaxed_in": "r²SCAN", "starting_structure": "a calculated one from the Alexandria database"}, "ground_state": {"method": "r²SCAN", "program": "dft", "energy_above_hull_meV_per_atom": 31, "magnetic_order": "ferromagnetic"}, "notes_on_the_results": {"notes": ["Every transition is moved up by 1.74 eV, which makes the least direct gap 3.11 eV, as in HSE06. That is also its band gap.", "The transition across r²SCAN's least direct gap, at the zone-boundary point k = (0, 1, 0.5), is forbidden or nearly so: its Kane energy 2|p|²/m is under 0.01 eV. No transition at that point up to 3.0 eV higher has a mean Kane energy of 1 eV.", "Direct absorption that is under 1 per μm, but can still matter in a thick piece, begins at the least direct gap of 3.11 eV.", "The polarisations' onsets lie close together: their spread, from where one reaches 1 per μm to where all do, is 0.03 eV.", "Up to 10 eV, the mean ε₂, smoothed by 0.1 eV, has peaks of 0.96 at 4.2 eV and 3.2 at 5.1 eV.", "Sunlight (AM1.5G) offers 1.3 mA/cm² above the band gap of 3.11 eV, of which a film 500 nm thick on a mirror, with no reflection at its front, absorbs 0.4. With only the radiative loss of a perfect absorber with that gap, a film's efficiency would be 1.1%. That is as uncertain as the absorption near the edge.", "The shift exceeds the gap that it corrects, so the strength of the absorption near the edge is uncertain. Where that absorption is strong, the index is uncertain too, even at long wavelengths. In a magnet one shift for all transitions is crude, and those within an ion's own shell, which colour many such crystals, are missing."]}, "run_times": {"this_property": ["HSE06 single point with band energies (19 atoms, 54 k-points, bands at 2 k-points, spin-polarised): 69 s on 16 vCPUs (Intel Xeon).", "r²SCAN single point with independent-particle optics (19 atoms, 160 k-points, 134 bands, k·p interpolation between the k-points, spin-polarised): 45 s on 16 vCPUs (Intel Xeon).", "r²SCAN single point with independent-particle optics (19 atoms, 160 k-points, 1 k-point for the optics, 25 empty bands, spin-polarised): 13 s on 16 vCPUs (AMD EPYC).", "Together these used 34 vCPU-minutes."]}}